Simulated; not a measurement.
{"formula": "Ca10Al6Si13N30", "space_group": "P1", "property": "electric field gradients and quadrupole couplings", "method": {"name": "r²SCAN", "program": "dft", "known_error": "In our tests on 74 crystals, 83 quadrupole couplings of various elements lay typically 10% from the measured ones, and within 25% four times in five, though small ones can be far off."}, "notes": ["The gradients are for atoms at rest. Vzz is the tensor's principal value of largest size. A coupling is the size of eQVzz/h, for the isotope's tabulated quadrupole moment Q (Stone, IAEA, INDC(NDS)-0833, 2021). A site's number counts its element's sites in the structure's order.", "The remaining notes are on the crystal's structure and ground state.", "The gap in r²SCAN is typically 20 to 30% too narrow, by our tests."], "caution": "Some of these results are doubtful; see the notes after them.", "structure": {"cell": {"a": 5.025, "b": 5.619, "c": 24.46, "alpha": 84.85, "beta": 89.87, "gamma": 90.02}, "sites": [["Ca", "1a", 0, 0, 0], ["Ca", "1a", 0.0052, 0.1808, 0.6017], ["Ca", "1a", 0.0013, 0.7305, 0.3729], ["Ca", "1a", 0.4627, 0.0035, 0.2176], ["Ca", "1a", 0.504, 0.2263, 0.8038], ["Ca", "1a", 0.5022, 0.6344, 0.0114], ["Ca", "1a", 0.5102, 0.8162, 0.6018], ["Ca", "1a", 0.4942, 0.3952, 0.3962], ["Ca", "1a", 0.9844, 0.4304, 0.2159], ["Ca", "1a", 1.0006, 0.6101, 0.8048], ["Al", "1a", 0.0319, 0.0472, 0.8743], ["Al", "1a", 0.5303, 0.7881, 0.7336], ["Al", "1a", 0.5253, 0.1208, 0.076], ["Al", "1a", 0.5331, 0.3172, 0.6716], ["Al", "1a", 0.5332, 0.7241, 0.8772], ["Al", "1a", 0.528, 0.8916, 0.4711], ["Si", "1a", 0.0191, 0.9275, 0.1348], ["Si", "1a", 0.0296, 0.5126, 0.9386], ["Si", "1a", 0.0273, 0.4359, 0.077], ["Si", "1a", 0.04, 0.1071, 0.7321], ["Si", "1a", 0.0415, 0.6285, 0.6716], ["Si", "1a", 0.0331, 0.6798, 0.5321], ["Si", "1a", 0.0338, 0.2016, 0.4719], ["Si", "1a", 0.4908, 0.9509, 0.3344], ["Si", "1a", 0.497, 0.4998, 0.2795], ["Si", "1a", 0.5169, 0.5961, 0.1392], ["Si", "1a", 0.5252, 0.2023, 0.9362], ["Si", "1a", 0.528, 0.3683, 0.5325], ["Si", "1a", 0.9773, 0.2507, 0.3345], ["N", "1a", -0.007, 0.303, 0.4057], ["N", "1a", 0.3151, 0.2385, 0.3122], ["N", "1a", 0.3433, 0.7444, 0.2981], ["N", "1a", 0.3644, 0.8722, 0.12], ["N", "1a", 0.3765, 0.6049, 0.6832], ["N", "1a", 0.3754, 0.0878, 0.7185], ["N", "1a", 0.3708, 0.4848, 0.9257], ["N", "1a", 0.3667, 0.4082, 0.0943], ["N", "1a", 0.3753, 0.6486, 0.5207], ["N", "1a", 0.3731, 0.1828, 0.4897], ["N", "1a", 0.3938, 0.0238, 0.8896], ["N", "1a", 0.4548, 0.8381, 0.4021], ["N", "1a", 0.4871, 0.0718, 0.002], ["N", "1a", 0.4887, 0.4892, 0.2071], ["N", "1a", 0.5034, 0.6554, 0.8049], ["N", "1a", 0.5083, 0.2462, 0.599], ["N", "1a", 0.8064, 0.014, 0.3204], ["N", "1a", 0.8089, 0.489, 0.3058], ["N", "1a", 0.8673, 0.2545, 0.9208], ["N", "1a", 0.8608, 0.636, 0.1182], ["N", "1a", 0.8759, 0.4093, 0.5156], ["N", "1a", 0.8965, 0.836, 0.7127], ["N", "1a", 0.8995, 0.3442, 0.6884], ["N", "1a", 0.8962, 0.7449, 0.8968], ["N", "1a", 0.8984, 0.1472, 0.0831], ["N", "1a", 0.8908, 0.922, 0.4938], ["N", "1a", 0.9626, 0.0135, 0.1959], ["N", "1a", 0.9865, 0.1507, 0.8001], ["N", "1a", 0.9894, 0.724, 0.6018], ["N", "1a", 0.9958, 0.5585, 0.0083]], "relaxed_in": "r²SCAN", "starting_structure": "a calculated one from the Materials Project"}, "values": {"sites": {"Ca1": {"Vzz_1e21_V_per_m2": 1.33, "asymmetry": 0.47, "isotope": "43Ca", "quadrupole_coupling_size_MHz": 1.31, "highest_NQR_line_MHz": 0.274}, "Ca2": {"Vzz_1e21_V_per_m2": -1.9, "asymmetry": 0.81, "isotope": "43Ca", "quadrupole_coupling_size_MHz": 1.88, "highest_NQR_line_MHz": 0.375}, "Ca3": {"Vzz_1e21_V_per_m2": -5.24, "asymmetry": 0.76, "isotope": "43Ca", "quadrupole_coupling_size_MHz": 5.17, "highest_NQR_line_MHz": 1.04}, "Ca4": {"Vzz_1e21_V_per_m2": -3.99, "asymmetry": 0.88, "isotope": "43Ca", "quadrupole_coupling_size_MHz": 3.94, "highest_NQR_line_MHz": 0.774}, "Ca5": {"Vzz_1e21_V_per_m2": 0.96, "asymmetry": 0.5, "isotope": "43Ca", "quadrupole_coupling_size_MHz": 0.946, "highest_NQR_line_MHz": 0.198}, "Ca6": {"Vzz_1e21_V_per_m2": -1.22, "asymmetry": 0.87, "isotope": "43Ca", "quadrupole_coupling_size_MHz": 1.2, "highest_NQR_line_MHz": 0.237}, "Ca7": {"Vzz_1e21_V_per_m2": 1.5, "asymmetry": 0.73, "isotope": "43Ca", "quadrupole_coupling_size_MHz": 1.48, "highest_NQR_line_MHz": 0.298}, "Ca8": {"Vzz_1e21_V_per_m2": -1.18, "asymmetry": 0.79, "isotope": "43Ca", "quadrupole_coupling_size_MHz": 1.16, "highest_NQR_line_MHz": 0.232}, "Ca9": {"Vzz_1e21_V_per_m2": 2.32, "asymmetry": 0.8, "isotope": "43Ca", "quadrupole_coupling_size_MHz": 2.28, "highest_NQR_line_MHz": 0.456}, "Ca10": {"Vzz_1e21_V_per_m2": -3.48, "asymmetry": 0.32, "isotope": "43Ca", "quadrupole_coupling_size_MHz": 3.43, "highest_NQR_line_MHz": 0.727}, "Al1": {"Vzz_1e21_V_per_m2": -0.93, "asymmetry": 0.72, "Vzz_axis": "at 86° to its shortest bond (to N)", "isotope": "27Al", "quadrupole_coupling_size_MHz": 3.3, "highest_NQR_line_MHz": 0.913}, "Al2": {"Vzz_1e21_V_per_m2": -2.13, "asymmetry": 0.58, "Vzz_axis": "at 14° to its shortest bond (to N)", "isotope": "27Al", "quadrupole_coupling_size_MHz": 7.55, "highest_NQR_line_MHz": 2.14}, "Al3": {"Vzz_1e21_V_per_m2": -1.24, "asymmetry": 0.7, "Vzz_axis": "at 35° to its shortest bond (to N)", "isotope": "27Al", "quadrupole_coupling_size_MHz": 4.39, "highest_NQR_line_MHz": 1.22}, "Al4": {"Vzz_1e21_V_per_m2": 1.22, "asymmetry": 0.77, "Vzz_axis": "at 81° to its shortest bond (to N)", "isotope": "27Al", "quadrupole_coupling_size_MHz": 4.34, "highest_NQR_line_MHz": 1.19}, "Al5": {"Vzz_1e21_V_per_m2": -1.55, "asymmetry": 0.29, "Vzz_axis": "towards a neighbouring N", "isotope": "27Al", "quadrupole_coupling_size_MHz": 5.49, "highest_NQR_line_MHz": 1.62}, "Al6": {"Vzz_1e21_V_per_m2": -3.56, "asymmetry": 0.05, "Vzz_axis": "towards a neighbouring N", "isotope": "27Al", "quadrupole_coupling_size_MHz": 12.6, "highest_NQR_line_MHz": 3.78}, "Si1": {"Vzz_1e21_V_per_m2": -6.37, "asymmetry": 0.46}, "Si2": {"Vzz_1e21_V_per_m2": -1.49, "asymmetry": 0.29}, "Si3": {"Vzz_1e21_V_per_m2": -0.62, "asymmetry": 0.64}, "Si4": {"Vzz_1e21_V_per_m2": -2.08, "asymmetry": 0.85}, "Si5": {"Vzz_1e21_V_per_m2": -1.12, "asymmetry": 0.23}, "Si6": {"Vzz_1e21_V_per_m2": -1.55, "asymmetry": 0.65}, "Si7": {"Vzz_1e21_V_per_m2": -3.81, "asymmetry": 0.69}, "Si8": {"Vzz_1e21_V_per_m2": 4.79, "asymmetry": 0.75}, "Si9": {"Vzz_1e21_V_per_m2": -3.52, "asymmetry": 0.94}, "Si10": {"Vzz_1e21_V_per_m2": -2.41, "asymmetry": 0.37}, "Si11": {"Vzz_1e21_V_per_m2": -2.13, "asymmetry": 0.95}, "Si12": {"Vzz_1e21_V_per_m2": -2.46, "asymmetry": 0.78}, "Si13": {"Vzz_1e21_V_per_m2": 3.58, "asymmetry": 0.58}, "N1": {"Vzz_1e21_V_per_m2": 2.61, "asymmetry": 0.26, "isotope": "14N", "quadrupole_coupling_size_MHz": 1.29, "highest_NQR_line_MHz": 1.05}, "N2": {"Vzz_1e21_V_per_m2": -3.33, "asymmetry": 0.56, "isotope": "14N", "quadrupole_coupling_size_MHz": 1.64, "highest_NQR_line_MHz": 1.46}, "N3": {"Vzz_1e21_V_per_m2": 2.75, "asymmetry": 0.75, "isotope": "14N", "quadrupole_coupling_size_MHz": 1.36, "highest_NQR_line_MHz": 1.28}, "N4": {"Vzz_1e21_V_per_m2": -2.67, "asymmetry": 0.74, "isotope": "14N", "quadrupole_coupling_size_MHz": 1.32, "highest_NQR_line_MHz": 1.23}, "N5": {"Vzz_1e21_V_per_m2": 1.98, "asymmetry": 0.85, "isotope": "14N", "quadrupole_coupling_size_MHz": 0.98, "highest_NQR_line_MHz": 0.944}, "N6": {"Vzz_1e21_V_per_m2": -1.76, "asymmetry": 0.98, "isotope": "14N", "quadrupole_coupling_size_MHz": 0.868, "highest_NQR_line_MHz": 0.864}, "N7": {"Vzz_1e21_V_per_m2": -2.47, "asymmetry": 0.76, "isotope": "14N", "quadrupole_coupling_size_MHz": 1.22, "highest_NQR_line_MHz": 1.15}, "N8": {"Vzz_1e21_V_per_m2": -3.2, "asymmetry": 0.75, "isotope": "14N", "quadrupole_coupling_size_MHz": 1.58, "highest_NQR_line_MHz": 1.48}, "N9": {"Vzz_1e21_V_per_m2": -3.3, "asymmetry": 0.8, "isotope": "14N", "quadrupole_coupling_size_MHz": 1.63, "highest_NQR_line_MHz": 1.55}, "N10": {"Vzz_1e21_V_per_m2": 2.47, "asymmetry": 0.89, "isotope": "14N", "quadrupole_coupling_size_MHz": 1.22, "highest_NQR_line_MHz": 1.19}, "N11": {"Vzz_1e21_V_per_m2": -1.81, "asymmetry": 0.84, "isotope": "14N", "quadrupole_coupling_size_MHz": 0.894, "highest_NQR_line_MHz": 0.858}, "N12": {"Vzz_1e21_V_per_m2": 2.26, "asymmetry": 0.19, "isotope": "14N", "quadrupole_coupling_size_MHz": 1.12, "highest_NQR_line_MHz": 0.89}, "N13": {"Vzz_1e21_V_per_m2": 1.44, "asymmetry": 0.98, "isotope": "14N", "quadrupole_coupling_size_MHz": 0.709, "highest_NQR_line_MHz": 0.707}, "N14": {"Vzz_1e21_V_per_m2": 3.43, "asymmetry": 0.23, "isotope": "14N", "quadrupole_coupling_size_MHz": 1.7, "highest_NQR_line_MHz": 1.37}, "N15": {"Vzz_1e21_V_per_m2": -0.38, "asymmetry": 0.74, "isotope": "14N", "quadrupole_coupling_size_MHz": 0.186, "highest_NQR_line_MHz": 0.174}, "N16": {"Vzz_1e21_V_per_m2": 1.27, "asymmetry": 0.51, "isotope": "14N", "quadrupole_coupling_size_MHz": 0.629, "highest_NQR_line_MHz": 0.552}, "N17": {"Vzz_1e21_V_per_m2": -3.21, "asymmetry": 0.86, "isotope": "14N", "quadrupole_coupling_size_MHz": 1.59, "highest_NQR_line_MHz": 1.53}, "N18": {"Vzz_1e21_V_per_m2": -3.13, "asymmetry": 0.82, "isotope": "14N", "quadrupole_coupling_size_MHz": 1.55, "highest_NQR_line_MHz": 1.48}, "N19": {"Vzz_1e21_V_per_m2": -2.72, "asymmetry": 0.63, "isotope": "14N", "quadrupole_coupling_size_MHz": 1.34, "highest_NQR_line_MHz": 1.22}, "N20": {"Vzz_1e21_V_per_m2": -3.6, "asymmetry": 0.12, "isotope": "14N", "quadrupole_coupling_size_MHz": 1.78, "highest_NQR_line_MHz": 1.39}, "N21": {"Vzz_1e21_V_per_m2": -4.01, "asymmetry": 0.09, "isotope": "14N", "quadrupole_coupling_size_MHz": 1.98, "highest_NQR_line_MHz": 1.53}, "N22": {"Vzz_1e21_V_per_m2": 2.66, "asymmetry": 0.44, "isotope": "14N", "quadrupole_coupling_size_MHz": 1.32, "highest_NQR_line_MHz": 1.13}, "N23": {"Vzz_1e21_V_per_m2": 2.71, "asymmetry": 0.59, "isotope": "14N", "quadrupole_coupling_size_MHz": 1.34, "highest_NQR_line_MHz": 1.2}, "N24": {"Vzz_1e21_V_per_m2": 1.91, "asymmetry": 0.4, "isotope": "14N", "quadrupole_coupling_size_MHz": 0.942, "highest_NQR_line_MHz": 0.8}, "N25": {"Vzz_1e21_V_per_m2": -3.51, "asymmetry": 0.83, "isotope": "14N", "quadrupole_coupling_size_MHz": 1.74, "highest_NQR_line_MHz": 1.66}, "N26": {"Vzz_1e21_V_per_m2": 2.64, "asymmetry": 0.83, "isotope": "14N", "quadrupole_coupling_size_MHz": 1.3, "highest_NQR_line_MHz": 1.25}, "N27": {"Vzz_1e21_V_per_m2": -2.12, "asymmetry": 0.76, "isotope": "14N", "quadrupole_coupling_size_MHz": 1.05, "highest_NQR_line_MHz": 0.987}, "N28": {"Vzz_1e21_V_per_m2": -1.89, "asymmetry": 0.77, "isotope": "14N", "quadrupole_coupling_size_MHz": 0.934, "highest_NQR_line_MHz": 0.88}, "N29": {"Vzz_1e21_V_per_m2": 2.68, "asymmetry": 0.74, "isotope": "14N", "quadrupole_coupling_size_MHz": 1.32, "highest_NQR_line_MHz": 1.24}, "N30": {"Vzz_1e21_V_per_m2": 2.84, "asymmetry": 0.25, "isotope": "14N", "quadrupole_coupling_size_MHz": 1.41, "highest_NQR_line_MHz": 1.14}}}, "ground_state": {"method": "r²SCAN", "program": "dft", "energy_above_hull_meV_per_atom": 63, "magnetic_order": "none"}, "notes_on_the_results": {"notes": ["By Löwdin's projections, Al2's p orbital along the axis of Vzz holds 0.51 electrons, and the two across it 0.46 each on average; Al5's p orbital along the axis of Vzz holds 0.50 electrons, and the two across it 0.46 each on average; Al6's p orbital along the axis of Vzz holds 0.52 electrons, and the two across it 0.45 each on average. These counts move charge from anions to cations, so they compare only between sites with like neighbours, and to about 0.03 electron. In our tests an imbalance of under 0.2 electron followed the gradient poorly.", "Where the asymmetry is near 1, Vzz's sign and axis say little."]}, "run_times": {"this_property": ["r²SCAN single point with electric field gradients (59 atoms, 64 k-points): 60 s on 16 vCPUs (AMD EPYC).", "r²SCAN single point (59 atoms, 64 k-points): 88 s on 16 vCPUs (AMD EPYC).", "Together these used 39 vCPU-minutes."]}}